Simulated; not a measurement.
{"formula": "CaZn2Al2", "space_group": "I4/mmm", "property": "plasma frequency and Fermi velocity", "method": {"name": "r²SCAN", "program": "The DFT code and BoltzTraP2 26.3.1", "known_error": "In our tests on 28 metals, its plasma frequencies missed the measured ones by 13% in the median and were mostly too high, most of all in the magnets Fe and FeSn, at 1.7 and 2.6 times the measured."}, "notes": ["BoltzTraP2 interpolated the bands from 187 irreducible k-points. The sums over the Fermi surface are at 300 K, without spin–orbit coupling. The plasma frequency is Drude's, unscreened. All electrons are taken to have one mean free path λ, which isn't calculated. Correlations that make electrons heavier are left out."], "values": {"plasma_frequency_eV": 6.22, "rms_fermi_velocity_1e5_m_per_s": 9.21, "resistivity_times_mean_free_path_1e-16_ohm_m2": 12.0, "lowest_plasma_frequency_eV": 5.88, "highest_plasma_frequency_eV": 6.39, "resistivity_times_mean_free_path_along_best_axis_1e-16_ohm_m2": 11.6, "resistivity_times_mean_free_path_along_worst_axis_1e-16_ohm_m2": 13.0}, "structure": {"cell": {"a": 4.11, "c": 11.241}, "sites": [["Ca", "2a", 0, 0, 0], ["Zn", "4e", 0, 0, 0.3907], ["Al", "4d", 0, 0.5, 0.25]], "relaxed_in": "r²SCAN", "starting_structure": "a calculated one from the Materials Project"}, "ground_state": {"method": "r²SCAN", "program": "dft", "energy_above_hull_meV_per_atom": 0, "magnetic_order": "none"}, "notes_on_the_results": {"notes": ["The plasma frequency is 6.39 eV in the ab plane and 5.88 along c, with a root mean square of 6.22.", "The resistivity times λ is 11.6 × 10⁻¹⁶ Ω m² in the ab plane and 13.0 along c, with a harmonic mean of 12.0."]}, "run_times": {"this_property": ["r²SCAN single point with band energies, 3 runs (5 atoms, 512 k-points): from 4 s (bands at 89 k-points) to 13 s (bands at 320 k-points) on 4 vCPUs, summing to 27 s.", "BoltzTraP2, band interpolation and Boltzmann transport, 2 runs (5 atoms, 3 bands): 6 s (89 irreducible k-points) and 6 s (187 irreducible k-points) on 4 vCPUs (AMD EPYC).", "Together these used 2.6 vCPU-minutes."]}}